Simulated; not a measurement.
{"formula": "Y2MnIr3Si4", "space_group": "P-4m2", "property": "relaxed structure and formation energy", "method": {"name": "r²SCAN", "program": "dft", "known_error": "On magnetic metals in our tests, it missed measured formation enthalpies by 0.08 eV per atom and volumes by 2% on average. Its competing phases and elements may have used any of our builds. Put on one zero, their energies agreed within 0.13 meV per atom in nine of ten, but about one magnetic run in fifty ended in another state."}, "notes": ["A learned potential took the relaxation's first steps, and DFT finished it. No distortion of lower symmetry was looked for, except any that an order of spins or orbitals brings, so the crystal may be unstable against one.", "The values with spin–orbit coupling rest on a further run, with no atom moved and the spins started along c. All the others leave it out.", "The hull is built from a list of measured and predicted phases of these elements, in the same method. Most of those were relaxed by a learned potential and then loosely by DFT, which in a few left the potential's cell as it was.", "In our tests the cohesive energies of 22 transition metals missed by 0.4 eV per atom on average, and a compound carries its elements' errors in proportion.", "The states at the Fermi level are averaged over about 0.1 eV.", "A label such as Ir1 counts that element's sites, in the structure's order.", "The formation energy is relative to hcp Y (ferromagnetic in r²SCAN, unlike the real metal; the moments lower that metal by about 40 meV per Y atom), antiferromagnetic δ-Mn (lower in r²SCAN than its usual form), fcc Ir and diamond Si.", "Our list of phases has no other structure of this formula, so none was compared.", "r²SCAN can give a metal moments that are too large, or that the real one lacks, and can choose the wrong order."], "structure": {"cell": {"a": 4.058, "c": 10.127}, "sites": [["Y", "2g", 0, 0.5, 0.2537], ["Mn", "1a", 0, 0, 0], ["Ir", "1b", 0.5, 0.5, 0], ["Ir", "2g", 0, 0.5, 0.6262], ["Si", "1c", 0.5, 0.5, 0.5], ["Si", "1d", 0, 0, 0.5], ["Si", "2g", 0, 0.5, 0.8618]], "relaxed_in": "r²SCAN", "before_relaxation": {"source": "a calculated one from the Alexandria database", "space_group": "P-4m2", "cell": {"a": 4.074, "c": 10.108}, "sites": [["Y", "2g", 0, 0.5, 0.2517], ["Mn", "1a", 0, 0, 0], ["Ir", "1b", 0.5, 0.5, 0], ["Ir", "2g", 0, 0.5, 0.628], ["Si", "1c", 0.5, 0.5, 0.5], ["Si", "1d", 0, 0, 0.5], ["Si", "2g", 0, 0.5, 0.8663]]}}, "values": {"formation_energy_eV_per_atom": -1.006, "energy_above_hull_meV_per_atom": 60, "cohesive_energy_eV_per_atom": 6.16, "band_gap_eV": 0.0, "states_at_fermi_level_per_eV_per_atom": 0.51, "unenhanced_sommerfeld_coefficient_mJ_per_K2_per_mol_of_atoms": 1.2, "density_g_per_cm3": 9.18, "volume_Å3_per_atom": 16.68, "magnetic_order": "antiferromagnetic", "kind_of_order_is_decided_in_this_method": true, "net_moment_μB_per_formula_unit": 0.0, "formation_energy_with_spin_orbit_eV_per_atom": -1.003, "band_gap_with_spin_orbit_eV": 0.0, "states_at_fermi_level_with_spin_orbit_per_eV_per_atom": 0.52, "dimensions_of_bonding": 3, "is_polar": false, "nearest_neighbours_Å": {"Ir–Si": 2.39, "Mn–Si": 2.47, "Y–Si": 3.1}, "neighbours": {"Y": "8 Si (4 at 3.10 and 4 at 3.22 Å), 6 Ir (4 at 3.12 and 2 at 3.27 Å) and 2 Mn at 3.27 Å", "Mn": "4 Si at 2.47 Å, 4 Ir at 2.87 Å and 4 Y at 3.27 Å", "Ir1": "4 Si at 2.47 Å, 4 Mn at 2.87 Å and 4 Y at 3.27 Å", "Ir2": "5 Si (1 at 2.39 and 4 at 2.40 Å) and 4 Y at 3.12 Å", "Si1 and Si2": "4 Ir at 2.40 Å, 4 Si at 2.87 Å and 4 Y at 3.22 Å", "Si3": "3 Ir (1 at 2.39 and 2 at 2.47 Å), 2 Mn at 2.47 Å and 4 Y at 3.10 Å"}, "shortest_distances_of_other_pairs_Å": {"Ir–Ir": 3.84}, "lowest_mixture_of_other_formulas": [{"formula": "YIr2Si2", "space_group": "I4/mmm", "share_of_atoms": 0.5, "formation_energy_eV_per_atom": -1.175, "structure_is_from": "the Materials Project"}, {"formula": "YMnIrSi2", "space_group": "I-4m2", "share_of_atoms": 0.5, "formation_energy_eV_per_atom": -0.956, "structure_is_from": "OQMD"}], "energy_above_that_mixture_meV_per_atom": 60}, "run_times": {"relaxation_and_ground_state": ["The learned potential PET-OMat, first guess at the structure, which DFT may not use (10 atoms): 7 s on 4 vCPUs (AMD EPYC).", "r²SCAN single point, 2 runs (10 atoms, spin-polarised): 12 s (64 k-points) and 25 s (256 k-points, light settings) on 4 vCPUs (AMD EPYC).", "r²SCAN single point, 8 runs (spin-polarised): from 13 s (20 atoms, 128 k-points, light settings) to 43 s (20 atoms, 280 k-points) on 16 vCPUs (AMD EPYC), summing to 2.6 min.", "r²SCAN relaxation, 2 runs (spin-polarised): 18 s (10 atoms, 256 k-points, 6 steps) and 37 s (20 atoms, 120 k-points, 5 steps) on 16 vCPUs (AMD EPYC).", "r²SCAN single point with band energies (20 atoms, 280 k-points, bands at 156 k-points, spin-polarised): 87 s on 16 vCPUs (AMD EPYC).", "r²SCAN single point with density of states (20 atoms, 72 k-points, 576-point k-mesh for the density of states, spin-polarised): 54 s on 16 vCPUs (AMD EPYC).", "r²SCAN+SOC single point with density of states (20 atoms, 72 k-points, 576-point k-mesh for the density of states): 87 s on 16 vCPUs (AMD EPYC).", "Together these used 2.0 vCPU-hours."]}}